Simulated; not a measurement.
{"formula": "Ca4LaIn5", "space_group": "P4/mmm", "property": "Bader charges", "method": {"name": "r²SCAN, with Bader's analysis of the density", "program": "our DFT code", "known_error": "In our tests on over 100 crystals, our DFT code's and VASP's mean charges of an element differed by 0.01 e in the median, and by about 0.3 e at most, in perchlorates, where our DFT code's match a calculation with all the electrons."}, "notes": ["Sites are numbered by element in the order of the structure's list, and are given only where an element's atoms differ by 0.05 e or more.", "A Bader charge is not an oxidation state: in a salt it's usually smaller, and in an alloy it also counts how the atoms share the space.", "Our own script averages the atoms' charges, and gives any maximum of the density on a bond between two like atoms of a non-metal or metalloid to those atoms.", "Electrons between the atoms, as in an electride, count as an atom's unless the density has a maximum there."], "structure": {"cell": {"a": 3.852, "c": 19.42}, "sites": [["Ca", "2g", 0, 0, 0.2055], ["Ca", "2g", 0, 0, 0.4014], ["La", "1a", 0, 0, 0], ["In", "1d", 0.5, 0.5, 0.5], ["In", "2h", 0.5, 0.5, 0.1074], ["In", "2h", 0.5, 0.5, 0.3027]], "relaxed_in": "r²SCAN", "starting_structure": "a calculated one from the Alexandria database"}, "values": {"mean_charges_e": {"Ca": 1.31, "La": 1.17, "In": -1.28}, "charges_of_unlike_sites_e": {"In1": -1.31, "In2": -1.23, "In3": -1.32}, "mean_basin_volumes_Å3": {"Ca": 15.6, "La": 26.5, "In": 39.9}}, "ground_state": {"method": "r²SCAN", "program": "our DFT code", "energy_above_hull_meV_per_atom": 10, "magnetic_order": "none"}, "run_times": {"this_property": ["Our DFT code, r²SCAN single point with Bader charges (10 atoms, 324 k-points): 25 s on 4 vCPUs (AMD EPYC)."]}}